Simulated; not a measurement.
{"formula": "Ti2AgAu", "space_group": "Pmma", "property": "relaxed structure and formation energy", "method": {"name": "r²SCAN", "program": "our DFT code", "known_error": "On alloys and other crystals with few anions or none in our tests, it missed measured formation enthalpies by 0.05 eV per atom and volumes by 1.5% on average. Its competing phases and elements may have used any of our builds. Put on one zero, their energies agreed within 0.13 meV per atom in nine of ten, but about one magnetic run in fifty ended in another state."}, "notes": ["A learned potential took the relaxation's first steps, and DFT finished it. No distortion of lower symmetry was looked for, except any that an order of spins or orbitals brings, so the crystal may be unstable against one.", "The values with spin–orbit coupling rest on a further run, with no atom moved. All the others leave it out. In our tests on six compounds, our DFT code and VASP differed by 0.01 eV per atom on average in the coupling's effect on the formation energy.", "The hull is built from a list of measured and predicted phases of these elements, in the same method. Most of those were relaxed by a learned potential and then loosely by DFT, which in a few left the potential's cell as it was.", "In our tests the cohesive energies of 22 transition metals missed by 0.4 eV per atom on average, and a compound carries its elements' errors in proportion.", "The states at the Fermi level are averaged over about 0.1 eV.", "A label such as Ti1 counts that element's sites, in the structure's order.", "The formation energy is relative to ω-Ti (lower in r²SCAN than its usual form), fcc Ag and fcc Au.", "Our list of phases has no other structure of this formula, so none was compared."], "values": {"formation_energy_eV_per_atom": -0.264, "energy_above_hull_meV_per_atom": 48, "cohesive_energy_eV_per_atom": 4.18, "band_gap_eV": 0.0, "states_at_fermi_level_per_eV_per_atom": 0.52, "unenhanced_sommerfeld_coefficient_mJ_per_K2_per_mol_of_atoms": 1.22, "density_g_per_cm3": 9.9, "volume_Å3_per_atom": 16.8, "magnetic_order": "none", "formation_energy_with_spin_orbit_eV_per_atom": -0.283, "band_gap_with_spin_orbit_eV": 0.0, "states_at_fermi_level_with_spin_orbit_per_eV_per_atom": 0.49, "dimensions_of_bonding": 3, "is_polar": false, "nearest_neighbours_Å": {"Ti–Au": 2.71, "Ti–Ag": 2.76}, "neighbours": {"Ti1": "2 Au at 2.73 Å, 4 Ag (2 at 2.78, 1 at 3.12 and 1 at 3.13 Å) and 8 Ti (2 at 2.82, 2 at 2.84 and 4 at 3.28 Å)", "Ti2": "4 Au (2 at 2.71, 1 at 3.08 and 1 at 3.16 Å), 2 Ag at 2.76 Å and 8 Ti (2 at 2.84, 2 at 2.86 and 4 at 3.28 Å)", "Ag": "6 Ti (4 at 2.76 to 2.78 and 2 at 3.12 to 3.13 Å), 2 Ag at 2.81 Å and 6 Au (2 at 2.86 and 4 at 3.28 Å)", "Au": "6 Ti (4 at 2.71 to 2.73 and 2 at 3.08 to 3.16 Å), 6 Ag (2 at 2.86 and 4 at 3.28 Å) and 2 Au at 2.91 Å"}, "lowest_mixture_of_other_formulas": [{"formula": "Ti3Au", "space_group": "Pm-3n", "share_of_atoms": 0.5, "formation_energy_eV_per_atom": -0.387, "structure_is_from": "the Materials Project"}, {"formula": "TiAu", "space_group": "Pmma", "share_of_atoms": 0.25, "formation_energy_eV_per_atom": -0.478, "structure_is_from": "the Materials Project"}, {"formula": "Ag", "share_of_atoms": 0.25}], "energy_above_that_mixture_meV_per_atom": 48}, "structure": {"cell": {"a": 4.639, "b": 4.64, "c": 6.244}, "sites": [["Ti", "2e", 0.25, 0, 0.1283], ["Ti", "2f", 0.25, 0.5, 0.8655], ["Ag", "2e", 0.25, 0, 0.6272], ["Au", "2f", 0.25, 0.5, 0.3593]], "relaxed_in": "r²SCAN", "before_relaxation": {"source": "a calculated one from the Open Quantum Materials Database", "space_group": "Pmma", "cell": {"a": 4.644, "b": 4.644, "c": 6.306}, "sites": [["Ti", "2e", 0.25, 0, 0.1247], ["Ti", "2f", 0.25, 0.5, 0.87], ["Ag", "2e", 0.25, 0, 0.6298], ["Au", "2f", 0.25, 0.5, 0.3569]]}}, "notes_on_the_results": {"notes": ["No lower state came from starting with parallel or opposed spins."]}, "run_times": {"relaxation_and_ground_state": ["The learned potential PET-MAD, first guess at the structure, which DFT may not use (8 atoms): 10 s on 4 vCPUs (AMD EPYC).", "Our DFT code, r²SCAN single point, 10 runs (8 atoms): from 9 s (72 k-points, spin-polarised) to 54 s (350 k-points, spin-polarised, light settings) on 4 vCPUs, summing to 3.1 min.", "Our DFT code, r²SCAN single point, 4 runs (16 atoms, spin-polarised, light settings): from 15 s (225 k-points) to 20 s (180 k-points) on 16 vCPUs (AMD EPYC), summing to 73 s.", "Our DFT code, r²SCAN relaxation (8 atoms, 280 k-points, 5 steps): 7 s on 16 vCPUs (AMD EPYC).", "Our DFT code, r²SCAN single point with band energies (8 atoms, 350 k-points, bands at 290 k-points): 7 s on 16 vCPUs (AMD EPYC).", "Our DFT code, r²SCAN single point with density of states (8 atoms, 245 k-points, 1,960-point k-mesh for the density of states): 7 s on 16 vCPUs (AMD EPYC).", "Our DFT code, r²SCAN+SOC single point with density of states (8 atoms, 245 k-points, 1,960-point k-mesh for the density of states): 34 s on 16 vCPUs (AMD EPYC).", "Together these used 47 vCPU-minutes."]}}